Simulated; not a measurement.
{"fragment": "Ta(HN(CH3)2)(N(CH3)2)3(NH)", "formula": "TaC8H26N5", "face": "ε-TaN(10-11)", "about": "Part of a network of reactions for the thermal atomic layer deposition of TaN on itself. The slab was cut from the crystal at rev-vdW-DF2's lattice (a = 5.210, c = 2.913 Å), and is 9.2 Å thick, with its lowest 58% of atoms held and N outermost. In rev-vdW-DF2 it had the lowest surface energy of 12 endings with the film's own formula, of 4 low-index faces that aren't polar, each in its smallest cell. In rev-vdW-DF2's tests of this slab with Cl, CO and an adatom, a finer k-mesh than the energies' moved an energy of adsorption by up to 0.02 eV (0.7%), a wider cell (where the site was the same) by 0.006 eV (0.3%), and more held layers by 0.03 eV (1.1%), where the percentages are of those energies' mean size. Vibrations are taken on a rigid slab, so by the reduced mass the stretch of a bond to one of its N, other than H's, can be a quarter or more too low. The film is taken to be this form of the crystal, though it may grow in another, or be amorphous.", "method": "Plane-wave PAW DFT. rev-vdW-DF2 made the structures and vibrations, from starts that learned potentials proposed, and r²SCAN+rVV10, optB88-vdW and RPBE are single points on those structures. optB88-vdW is close kin to rev-vdW-DF2, so their agreement shows little, and RPBE has no dispersion, so it binds large fragments too weakly. A star marks what is adsorbed. Each fragment is alone in its cell on a clean face, where a film that grows is crowded and rough. Energies are electronic, with no zero-point energy unless they say so. The slab is Ta84N84, with its lowest 98 atoms held, in a cell of 1.96 nm² by 27.5 Å, with a dipole correction. Its k-mesh is 2×2 shifted for structures and 2×2 shifted for energies, which are extrapolated from a Gaussian smearing of 0.2 eV. Each energy had a search for lower electronic states. rev-vdW-DF2's also tested for a magnet, and the other methods have spin only where it found one. Free molecules and solids were relaxed in rev-vdW-DF2 too, in cells and meshes of their own, and each method has one cutoff for them and the slab. Atoms count as bonded within 1.22 times the sum of their covalent radii plus 0.1 Å, and hollows of different stacking aren't told apart. Wavenumbers are with the slab held still, so by the reduced mass the stretch of a bond to one of its atoms is too low, by up to about half where that atom is much the lighter.", "search": "The learned potential PET-MAD relaxed 112 starts, which were made by docking it at random sites. It then tried 96 changes to the lowest. Another learned potential relaxed 144 more starts. DFT relaxed 4 of the proposed structures.", "known_errors": ["Against 9 binding energies of H, O and small molecules on Ru, Rh and Ir, derived from measurements, the mean absolute error was 0.33 eV (29% of the mean size) in rev-vdW-DF2, 0.49 (43%) in r²SCAN+rVV10, 0.33 (29%) in optB88-vdW and 0.29 (25%) in RPBE. In rev-vdW-DF2, all of them were too strong. RPBE's error is mostly that of NH₃ and two alkanes, which it binds too weakly or not at all. In rev-vdW-DF2, 7 differences between them of over 0.2 eV (0.61 on average) were 25% off, and 100% had the right sign. So rev-vdW-DF2 missed our pass mark (0.2 eV and 25%, with differences under 50% off and 85% right in sign). Trends between faces are barely tested. No measured case had a halogen, a precursor or a large ligand, or was on Mo or a compound.", "In all 26 whole reactions that were checked against tabulated enthalpies (of metal halides, carbonyls and RuO₄), all four methods put the way from the gaseous precursor to the film too far uphill, by a mean 1.6 to 1.9 eV a molecule (47% to 57% of the mean size). Their spread doesn't show this error, and how it's shared among the steps is unknown.", "A random 75 early fragments were searched again, about three times as hard and from another seed. In rev-vdW-DF2 that found a state over 0.1 eV lower (3% of a mean formation energy) in 6 of them, by at most 0.8 eV. The larger ones among them had had about 50 to 65 starts on PET-MAD, where later ones have 112."], "first_starts_that_became_something_else_on_PET-MAD": {"Ta(HN(CH3)2)(N(CH3)2)2(NH)* + N(CH3)2*": 17, "Ta(N(CH3)2)3(NH)* + HN(CH3)2*": 14, "Ta(N(CH3)2)2(NH)* + HN(CH3)2* + N(CH3)2*": 10, "Ta(HN(CH3)2)(N(CH3)2)3N* + H*": 2, "others": 1}, "formation_energy_eV": {"reaction": "Ta(solid) + 8 CH4(g) + 5 NH3(g) → Ta(HN(CH3)2)(N(CH3)2)3(NH)* + 10.5 H2(g)", "rev-vdW-DF2": 2.22, "r²SCAN+rVV10": 2.57, "optB88-vdW": 1.62, "RPBE": 7.56, "range": "5.94 eV, 170% of their mean size (0.95 eV without RPBE)", "signs": "agree"}, "in_rev-vdW-DF2": {"bonded": "Ta to 1 N and 2 Ta; N to 1 Ta; N to 2 Ta", "bonds_to_the_slab_Å": {"Ta1–N(s)": [2.09], "Ta1–Ta(s)": [3.11, 3.14], "N34–Ta(s)": [2.22], "N39–Ta(s)": [2.15, 2.24]}, "own_bonds_Å": {"Ta1–N6": 2.51, "C2–N6": 1.47, "N6–C8": 1.48, "Ta1–N16": 2.05, "C12–N16": 1.46, "N16–C17": 1.46, "Ta1–N25": 2.06, "C21–N25": 1.46, "N25–C26": 1.46, "Ta1–N34": 2.22, "C30–N34": 1.48, "N34–C35": 1.49, "Ta1–N39": 2.15}, "bader_charge_e": -0.3, "bader_charges_e": {"Ta1": 2.4, "C2": 0.23, "N6": -1.0, "C8": 0.3, "C12": 0.34, "N16": -1.11, "C17": 0.32, "C21": 0.33, "N25": -1.11, "C26": 0.33, "C30": 0.3, "N34": -1.2, "C35": 0.29, "N39": -1.45}, "work_function_eV": {"clean": 4.27, "with_it": 3.37}, "d_band_centre_of_the_bonded_atoms_when_clean_eV": 0.88, "largest_move_of_a_slab_atom_Å": 0.17, "wavenumbers_cm-1": "48 62 67 82 88 94 104 110 125 136 155 156 175 186 199 204 209 218 226 243 256 264 271 282 292 302 308 316 323 328 344 369 372 392 412 425 445 455 495 518 525 572 810 868 885 934 942 950 973 997 1010 1021 1028 1042 1056 1063 1069 1082 1101 1102 1107 1115 1119 1123 1176 1188 1211 1214 1232 1341 1375 1379 1380 1399 1402 1403 1408 1415 1419 1420 1424 1426 1430 1436 1437 1440 1444 1444 1447 1454 1456 1462 1466 1468 2735 2827 2839 2856 2865 2870 2877 2885 2886 2898 2903 2907 2921 2945 2975 2994 2995 3007 3024 3034 3036 3041 3047 3052 3187 3249", "poses_and_their_eV_above_it_on_the_structures_mesh": [["Ta to 1 N and 2 Ta; N to 1 Ta; N to 2 Ta", 0.0], ["Ta to 1 N and 2 Ta; N to 1 Ta (×2); H to 1 Ta; N to 2 Ta", 0.15], ["Ta to 1 N and 2 Ta; N to 1 Ta (×2); H to 1 Ta; N to 2 Ta", 0.18], ["Ta to 1 N and 2 Ta; N to 1 Ta; N to 2 Ta", 0.3]], "structure_Å": "Ta1 0.00 0.00 1.83; C2 2.02 2.81 2.13; H3 2.59 2.18 1.39; H4 2.49 2.62 3.09; H5 2.14 3.90 1.93; N6 0.60 2.42 2.12; H7 0.29 2.71 1.18; C8 -0.17 3.21 3.11; H9 -0.02 4.30 2.95; H10 -1.24 3.00 3.01; H11 0.15 2.95 4.12; C12 1.68 0.47 4.43; H13 2.49 1.22 4.53; H14 0.73 0.95 4.72; H15 1.90 -0.31 5.19; N16 1.61 -0.10 3.10; C17 2.95 -0.56 2.73; H18 2.97 -1.03 1.74; H19 3.33 -1.30 3.46; H20 3.68 0.29 2.73; C21 -2.73 0.52 3.40; H22 -3.49 -0.29 3.42; H23 -2.94 1.14 2.52; H24 -2.89 1.13 4.31; N25 -1.38 -0.02 3.36; C26 -1.18 -0.76 4.61; H27 -1.98 -1.51 4.76; H28 -0.22 -1.29 4.61; H29 -1.21 -0.08 5.48; C30 -1.34 -2.79 2.01; H31 -1.45 -3.80 1.59; H32 -2.16 -2.16 1.64; H33 -1.44 -2.85 3.11; N34 -0.02 -2.21 1.66; C35 0.99 -3.01 2.40; H36 2.00 -2.80 2.05; H37 0.79 -4.08 2.23; H38 0.93 -2.80 3.49; N39 -1.45 1.12 0.71; H40 -1.37 2.07 1.11; Ta(s) -0.34 0.76 -1.20; Ta(s) 0.54 -2.01 -0.48; N(s) 1.20 -0.07 0.12; Ta(s) -3.10 1.76 -0.52"}, "run_times": ["a search for a fragment's poses with the learned potential PET-MAD (208 atoms): 2,698 s on 16 vCPUs (AMD EPYC).", "relaxations with a learned potential, and not DFT (208 atoms): 65 s on one shared H100.", "rev-vdW-DF2 relaxation of a slab, 5 runs (168 to 208 atoms): 202 to 2,946 s each on 16 vCPUs (AMD EPYC, Intel Xeon).", "a run of the DFT code that needed more memory, 2 runs (168 to 208 atoms): 312 to 462 s each on 16 vCPUs (AMD EPYC, Intel Xeon).", "rev-vdW-DF2 single point on a slab, with a search for lower electronic states, 2 runs (168 to 208 atoms): 635 to 890 s each on 32 vCPUs (AMD EPYC, Intel Xeon).", "r²SCAN+rVV10 single point on a slab, with a search for lower electronic states, 2 runs (168 to 208 atoms): 508 to 1,000 s each on 16 vCPUs (AMD EPYC, Intel Xeon).", "optB88-vdW single point on a slab, with a search for lower electronic states, 2 runs (168 to 208 atoms): 277 to 496 s each on 16 vCPUs (AMD EPYC, Intel Xeon).", "RPBE single point on a slab, with a search for lower electronic states, 2 runs (168 to 208 atoms): 203 to 431 s each on 16 vCPUs (AMD EPYC, Intel Xeon).", "rev-vdW-DF2 single point on a slab, with a search for lower electronic states (168 atoms): 192 s on 16 vCPUs (AMD EPYC).", "rev-vdW-DF2 force constants of an adsorbate by finite differences in the DFT code, 7 runs (208 atoms): 3,115 to 5,084 s each on 16 vCPUs (AMD EPYC, Intel Xeon)."]}